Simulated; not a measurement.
{"formula": "CsAgGeF6", "space_group": "P312", "property": "band gap", "method": {"name": "HSE06, without phonons or spin–orbit coupling, but for the values that name the coupling", "program": "dft"}, "notes": ["The change that spin–orbit coupling makes to the gap is from HSE06 made self-consistent with it.", "Coordinates of k are in the reciprocal axes of the conventional cell."], "structure": {"cell": {"a": 5.898, "c": 5.989}, "sites": [["Cs", "1a", 0, 0, 0], ["Ag", "1d", "1/3", "2/3", 0.5], ["Ge", "1f", "2/3", "1/3", 0.5], ["F", "6l", 0.4197, 0.0793, 0.6738]], "relaxed_in": "r²SCAN", "starting_structure": "a calculated one from the Alexandria database"}, "values": {"band_gap_eV": 5.08, "gap_type": "direct", "valence_top_at": "Γ", "conduction_bottom_at": "Γ", "least_direct_gap_eV": 5.08, "band_gap_with_spin_orbit_eV": 4.95, "least_direct_gap_with_spin_orbit_eV": 4.95}, "ground_state": {"method": "r²SCAN", "program": "dft", "energy_above_hull_meV_per_atom": 23, "band_gap_eV": 3.58, "magnetic_order": "none"}, "notes_on_the_results": {"notes": ["The valence bands are as high at a point near k = (0, 0, 0.25), to within 0.01 eV."], "on_the_method": {"known_error": "In our tests on ten ionic halides to which it gave 4 to 6 eV, HSE06 was 1.1 to 2.6 eV narrower than the measured band gap."}}, "run_times": {"this_property": ["HSE06 single point (9 atoms, 4×4×4 k-mesh): 16 s on 16 vCPUs (AMD EPYC).", "r²SCAN+SOC single point with band energies (9 atoms, 4×4×4 k-mesh, with a search for the band edges over many further k-points): 12 s on 16 vCPUs (Intel Xeon).", "HSE06+SOC single point with band energies (9 atoms, 4×4×4 k-mesh, bands at 1 k-point): 3.1 min on 16 vCPUs (Intel Xeon).", "Together these used 57 vCPU-minutes."]}}